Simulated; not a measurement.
{"material": "amorphous Si₀.₉Hf₀.₁O₁.₂₂N₀.₅₂ on GaN", "family": "amorphous insulators on GaN and silicon carbide", "design": {"channel": "GaN", "host": "Si", "guest": "Hf", "share": 0.1, "nitrogen": 0.3}, "what": "one cell of amorphous Si₀.₉Hf₀.₁O₁.₂₂N₀.₅₂", "formula": "Hf4N22O51Si38", "method": "Quenched from the melt with the learned potential PET-MAD, which also gave the vibrations, and relaxed with its cell in r²SCAN (our DFT code). The gap with vibrations is from one snapshot, so its difference from the gap at rest is noisy. A gap is at Γ. It passes over one filled level for every 20 anions, and up to as many empty ones that are spread over fewer than ten atoms. The optical permittivity is from r²SCAN in VASP.", "check_against_measurements": {"summary": "Barriers for holes were compared with 18 photoemission values from three groups, mostly of simple oxides on GaN. A change of insulator within one group's values was 0.63 eV off, against 1.03 eV for predicting no change, but among the metal oxides alone it was hardly better than predicting no change. Barriers for electrons failed the same check (1.6 eV off, no better than no change), and oxynitrides, the interface's own dipole and the other properties are unchecked.", "properties": {"barrier for holes": {"bar": "missed, with an error in a change of 0.63 eV, where 0.5 was allowed and predicting no change gives 1.03", "least_change_taken_as_resolved": "0.65 eV"}}, "failed": {"barrier for electrons": "an error in a change of 1.63 eV, against a bar of 0.50 and 1.60 for predicting no change"}}, "known_limit": "Against 12 measured cases on GaN and SiC, ten of this method's conduction edges were within about 0.8 eV, as often high as low. MgO's was about 3 eV too low, and that of an oxide of Al and Ti 1.5 eV too high. So a change in the barrier for electrons between insulators was no better than predicting none.", "caveats": ["By our own rule, a cell is partly crystallised if its cations' strongest Bragg peak is over half a perfect crystal's. Glassy ones have 0.15 to 0.4 of it, and some lie between.", "The hybrid's gaps of these glasses can miss those of real films by about 2 eV either way. Silica's is 9.9 eV against a measured 8.9 (Afanas'ev and Stesmans, 2000), and MgO's barriers on GaN are 2.3 eV for holes and 0.1 for electrons, against a measured 1.2 and 2.8 (Supardan and colleagues, 2019)."], "quench_ps": 13.8, "partly_crystallised": false, "density_g_cm3": 2.915, "optical_permittivity_zz": 2.709, "gap_ev": {"r2scan": 3.726, "hse06": 4.658, "dielectric_dependent_pbe0": 6.457, "dielectric_dependent_pbe0_with_vibrations": 6.685}, "cations": {"Hf": {"anions_around": 5.25, "median_bond_angstrom": 2.123}, "Si": {"anions_around": 3.947, "median_bond_angstrom": 1.641}}, "largest_force_left_ev_angstrom": 0.054, "structure_from_learned_potential": {"lattice_angstrom": [[11.835, 0.0, 0.0], [0.0, 11.835, 0.0], [0.0, 0.0, 11.835]], "sites_fractional": [["N", 0.3372, 0.0541, 0.1707], ["O", 0.0579, 0.2006, 0.6976], ["O", 0.7571, 0.7369, 0.9014], ["N", 0.2702, 0.8419, 0.5291], ["Si", 0.3953, 0.918, 0.5724], ["Si", 0.7754, 0.8854, 0.5403], ["Si", 0.6338, 0.3116, 0.5729], ["Si", 0.4456, 0.3672, 0.2273], ["N", 0.4126, 0.4484, 0.1107], ["O", 0.9277, 0.6514, 0.7618], ["O", 0.6545, 0.015, 0.3921], ["Si", 0.6546, 0.9257, 0.1687], ["O", 0.6986, 0.9685, 0.6219], ["O", 0.6793, 0.6031, 0.2863], ["Si", 0.8549, 0.2119, 0.9941], ["Si", 0.4471, 0.6916, 0.984], ["Si", 0.3127, 0.5043, 0.6326], ["O", 0.9881, 0.5065, 0.175], ["O", 0.0599, 0.9835, 0.6482], ["Si", 0.3394, 0.1553, 0.2791], ["O", 0.8095, 0.1642, 0.339], ["Si", 0.9099, 0.3892, 0.1798], ["O", 0.4116, 0.0042, 0.8479], ["Si", 0.0742, 0.593, 0.0959], ["O", 0.629, 0.4934, 0.077], ["N", 0.151, 0.5259, 0.4032], ["Si", 0.1004, 0.4515, 0.5168], ["O", 0.2309, 0.9109, 0.3156], ["O", 0.3564, 0.4946, 0.5015], ["O", 0.8794, 0.3311, 0.6955], ["N", 0.4227, 0.0531, 0.6206], ["O", 0.3835, 0.7812, 0.9041], ["O", 0.4727, 0.5677, 0.9291], ["Si", 0.8668, 0.3947, 0.574], ["O", 0.1771, 0.4754, 0.6298], ["N", 0.1615, 0.9004, 0.0891], ["N", 0.8689, 0.7232, 0.3351], ["O", 0.5665, 0.7442, 0.0232], ["O", 0.9146, 0.3095, 0.0719], ["Si", 0.5961, 0.8774, 0.3997], ["Si", 0.1836, 0.844, 0.4225], ["Si", 0.7167, 0.0917, 0.6984], ["O", 0.9537, 0.8906, 0.8225], ["Si", 0.9414, 0.8473, 0.3648], ["N", 0.6472, 0.137, 0.8084], ["O", 0.139, 0.7354, 0.68], ["O", 0.5173, 0.1405, 0.0023], ["N", 0.057, 0.7796, 0.4336], ["Si", 0.4692, 0.3417, 0.775], ["O", 0.8832, 0.8449, 0.6244], ["Si", 0.3234, 0.5588, 0.1442], ["Si", 0.8381, 0.9593, 0.075], ["Si", 0.4692, 0.1089, 0.1235], ["O", 0.1915, 0.1185, 0.5325], ["N", 0.7836, 0.9815, 0.2088], ["O", 0.1239, 0.3205, 0.4829], ["O", 0.0194, 0.6253, 0.9787], ["O", 0.7207, 0.2393, 0.9987], ["Si", 0.6635, 0.4884, 0.211], ["Hf", 0.9933, 0.6808, 0.625], ["O", 0.5792, 0.857, 0.8349], ["Si", 0.2456, 0.9493, 0.181], ["O", 0.7859, 0.4277, 0.2165], ["Si", 0.3728, 0.0921, 0.7488], ["O", 0.3648, 0.6765, 0.0908], ["O", 0.921, 0.2292, 0.877], ["N", 0.0745, 0.7035, 0.1895], ["O", 0.403, 0.222, 0.7737], ["Si", 0.4428, 0.8735, 0.8212], ["O", 0.5461, 0.2761, 0.4758], ["N", 0.5329, 0.3469, 0.9078], ["N", 0.6301, 0.8216, 0.2693], ["Si", 0.9217, 0.2308, 0.3747], ["Si", 0.7241, 0.7244, 0.3344], ["O", 0.3254, 0.5897, 0.2802], ["O", 0.3946, 0.1172, 0.3943], ["Hf", 0.5252, 0.1039, 0.4902], ["O", 0.2129, 0.1946, 0.3136], ["N", 0.9299, 0.8508, 0.0559], ["O", 0.0033, 0.909, 0.2598], ["O", 0.3423, 0.3839, 0.319], ["Si", 0.2929, 0.4987, 0.3789], ["Si", 0.0442, 0.8423, 0.1415], ["Si", 0.2725, 0.7583, 0.6518], ["Hf", 0.0201, 0.6239, 0.3271], ["Si", 0.6543, 0.8147, 0.943], ["Si", 0.5152, 0.4576, 0.0023], ["N", 0.6909, 0.7882, 0.4705], ["N", 0.8642, 0.0828, 0.708], ["N", 0.3835, 0.8411, 0.6954], ["Si", 0.1433, 0.1959, 0.431], ["Si", 0.608, 0.21, 0.9212], ["O", 0.8981, 0.2948, 0.4887], ["N", 0.8591, 0.9464, 0.4331], ["Si", 0.9387, 0.9564, 0.7068], ["N", 0.4412, 0.2273, 0.2039], ["N", 0.9651, 0.505, 0.5476], ["O", 0.3283, 0.6351, 0.6619], ["O", 0.2354, 0.0803, 0.7476], ["N", 0.7028, 0.9154, 0.0322], ["Hf", 0.921, 0.7478, 0.9067], ["O", 0.7311, 0.4093, 0.552], ["O", 0.8809, 0.0826, 0.0309], ["O", 0.0224, 0.1419, 0.396], ["O", 0.6836, 0.1785, 0.5898], ["Si", 0.9291, 0.2115, 0.7435], ["O", 0.5674, 0.4131, 0.2729], ["O", 0.1961, 0.5303, 0.0976], ["Si", 0.785, 0.0306, 0.3397], ["Si", 0.1373, 0.097, 0.6573], ["O", 0.5514, 0.0147, 0.1798], ["O", 0.9654, 0.3217, 0.2835], ["O", 0.3757, 0.4328, 0.7294], ["O", 0.5708, 0.3528, 0.6852], ["N", 0.4821, 0.914, 0.4636]]}, "structure_after_r2scan": {"lattice_angstrom": [[11.962, 0.033, -0.004], [0.033, 11.538, -0.172], [-0.004, -0.172, 11.994]], "sites_fractional": [["N", 0.3433, 0.0414, 0.1701], ["O", 0.0572, 0.2051, 0.702], ["O", 0.7492, 0.7236, 0.9049], ["N", 0.275, 0.8382, 0.5243], ["Si", 0.3991, 0.9171, 0.5678], ["Si", 0.7785, 0.8874, 0.5387], ["Si", 0.642, 0.3196, 0.5805], ["Si", 0.4411, 0.3687, 0.2221], ["N", 0.409, 0.4522, 0.1096], ["O", 0.9341, 0.6506, 0.7582], ["O", 0.6563, 0.0178, 0.3931], ["Si", 0.6567, 0.9232, 0.1699], ["O", 0.7013, 0.9696, 0.6224], ["O", 0.6815, 0.5977, 0.2918], ["Si", 0.8546, 0.2084, 0.9955], ["Si", 0.4359, 0.6977, 0.9831], ["Si", 0.318, 0.5038, 0.6267], ["O", 0.986, 0.5009, 0.173], ["O", 0.0599, 0.9796, 0.666], ["Si", 0.3436, 0.1494, 0.2774], ["O", 0.8062, 0.1717, 0.3445], ["Si", 0.9051, 0.3855, 0.1845], ["O", 0.4128, 0.0102, 0.8411], ["Si", 0.0692, 0.5876, 0.0942], ["O", 0.6208, 0.5039, 0.0784], ["N", 0.1509, 0.5256, 0.4031], ["Si", 0.1054, 0.4492, 0.5149], ["O", 0.2314, 0.9087, 0.3149], ["O", 0.3568, 0.5031, 0.4951], ["O", 0.881, 0.3401, 0.7053], ["N", 0.4232, 0.0571, 0.6149], ["O", 0.3782, 0.7876, 0.9005], ["O", 0.4638, 0.5696, 0.9292], ["Si", 0.8749, 0.3949, 0.5817], ["O", 0.1851, 0.4705, 0.6244], ["N", 0.1567, 0.8981, 0.0911], ["N", 0.872, 0.721, 0.3367], ["O", 0.5543, 0.7502, 0.0244], ["O", 0.9202, 0.29, 0.0881], ["Si", 0.5996, 0.8773, 0.3986], ["Si", 0.186, 0.8435, 0.4213], ["Si", 0.7187, 0.0948, 0.7005], ["O", 0.936, 0.8865, 0.8255], ["Si", 0.9439, 0.8493, 0.365], ["N", 0.6472, 0.1366, 0.8095], ["O", 0.1415, 0.7403, 0.6742], ["O", 0.5237, 0.1371, 0.004], ["N", 0.0591, 0.7819, 0.4317], ["Si", 0.4785, 0.3478, 0.775], ["O", 0.8857, 0.8454, 0.6208], ["Si", 0.3159, 0.5623, 0.1418], ["Si", 0.8358, 0.9549, 0.0756], ["Si", 0.4704, 0.1039, 0.1205], ["O", 0.1746, 0.1035, 0.5284], ["N", 0.7831, 0.985, 0.2083], ["O", 0.1285, 0.3147, 0.4781], ["O", 0.0119, 0.617, 0.9796], ["O", 0.7228, 0.2428, 0.9994], ["Si", 0.6588, 0.4874, 0.2076], ["Hf", 0.9967, 0.6829, 0.6235], ["O", 0.5766, 0.8525, 0.8366], ["Si", 0.2452, 0.9423, 0.1811], ["O", 0.7783, 0.4231, 0.2001], ["Si", 0.3749, 0.097, 0.7426], ["O", 0.3525, 0.6829, 0.0871], ["O", 0.9212, 0.2352, 0.8827], ["N", 0.0713, 0.7, 0.1895], ["O", 0.4118, 0.227, 0.7709], ["Si", 0.4427, 0.8748, 0.8176], ["O", 0.5502, 0.2862, 0.4875], ["N", 0.5347, 0.3496, 0.9099], ["N", 0.6366, 0.8195, 0.2692], ["Si", 0.9194, 0.235, 0.3821], ["Si", 0.7289, 0.7225, 0.3355], ["O", 0.3171, 0.5959, 0.2769], ["O", 0.406, 0.1247, 0.3903], ["Hf", 0.5284, 0.1104, 0.4916], ["O", 0.2163, 0.1786, 0.3147], ["N", 0.9277, 0.8434, 0.0577], ["O", 0.0001, 0.9108, 0.2598], ["O", 0.3404, 0.3856, 0.3143], ["Si", 0.2909, 0.5035, 0.3754], ["Si", 0.0409, 0.8401, 0.143], ["Si", 0.2741, 0.7605, 0.6482], ["Hf", 0.0205, 0.6199, 0.325], ["Si", 0.6485, 0.8088, 0.9445], ["Si", 0.5105, 0.4626, 0.0038], ["N", 0.6947, 0.7888, 0.4682], ["N", 0.8645, 0.0867, 0.7117], ["N", 0.3854, 0.844, 0.6909], ["Si", 0.1405, 0.1856, 0.4259], ["Si", 0.61, 0.2106, 0.9234], ["O", 0.9083, 0.2813, 0.5071], ["N", 0.8594, 0.9503, 0.4334], ["Si", 0.9355, 0.9561, 0.7136], ["N", 0.4341, 0.2257, 0.1968], ["N", 0.9718, 0.5033, 0.5491], ["O", 0.329, 0.6359, 0.666], ["O", 0.2389, 0.0901, 0.7402], ["N", 0.7027, 0.9085, 0.0349], ["Hf", 0.9117, 0.7393, 0.9078], ["O", 0.7417, 0.4126, 0.5539], ["O", 0.8769, 0.0743, 0.0216], ["O", 0.0205, 0.1426, 0.3784], ["O", 0.688, 0.1828, 0.5945], ["Si", 0.9303, 0.2174, 0.7498], ["O", 0.5645, 0.4092, 0.2655], ["O", 0.1918, 0.5258, 0.0947], ["Si", 0.7852, 0.0336, 0.3402], ["Si", 0.1342, 0.0968, 0.659], ["O", 0.5538, 0.0136, 0.1806], ["O", 0.9487, 0.3425, 0.304], ["O", 0.3862, 0.4336, 0.7183], ["O", 0.5865, 0.3636, 0.6957], ["N", 0.4853, 0.9131, 0.4609]]}, "run_times": ["r²SCAN and HSE06 on the channel's crystal in our DFT code (4 atoms): 11 s on 16 vCPUs (Intel Xeon).", "melt, quench and vibrations of the glass with PET-MAD, 6 runs (115 atoms): 2,999 to 3,177 s each on 4 vCPUs (AMD EPYC).", "r²SCAN relaxation of the glass in our DFT code, 6 runs (115 atoms): 207 to 799 s each on 16 vCPUs (Intel Xeon).", "levels of the glass in our DFT code, once with HSE06 and twice with dielectric-dependent PBE0, 6 runs (115 atoms): 169 to 432 s each on 16 vCPUs (AMD EPYC, Intel Xeon).", "melt and quench of the insulator on the channel with PET-MAD, 10 runs (302 atoms): 1,277 to 2,141 s each on 16 vCPUs (AMD EPYC).", "r²SCAN relaxation of the stack in our DFT code, 10 runs (392 atoms): 553 to 1,207 s each on 16 vCPUs (Intel Xeon)."]}